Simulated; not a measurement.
{"formula": "Nb3Se4", "space_group": "C2/m", "property": "altermagnetism and spin splitting", "method": {"name": "r²SCAN", "program": "dft", "known_error": "Its classing of a given order agreed with a second analysis for all 137 antiferromagnets in our tests, so it is as sure as the calculated order and structure."}, "notes": ["The remaining notes are on the crystal's structure and ground state.", "r²SCAN can give a metal moments that are too large, or that the real one lacks, and can choose the wrong order."], "structure": {"cell": {"a": 14.166, "b": 3.495, "c": 6.372, "beta": 114.68}, "sites": [["Nb", "2a", 0, 0, 0], ["Nb", "4i", 0.2562, 0, 0.3245], ["Se", "4i", 0.105, 0, 0.4509], ["Se", "4i", 0.36, 0, 0.0213]], "relaxed_in": "r²SCAN", "starting_structure": "a guess, made by putting other elements into another crystal's structure, and relaxing or resizing it with learned potentials"}, "values": {"is_altermagnet": false, "largest_spin_moment_within_a_sphere_μB": 1.08}, "ground_state": {"method": "r²SCAN", "program": "dft", "energy_above_hull_meV_per_atom": 56, "magnetic_order": "antiferromagnetic"}, "notes_on_the_results": {"notes": ["In the calculated order, spins are opposed in all of the Nb1–Nb1 pairs at 3.50 Å. An element's sites are numbered as they come in the structure. The real crystal's pattern can be another.", "It isn't an altermagnet, since a translation takes one spin's atoms to the other's, which makes the two spins' bands the same at every k-point. None of the orders that were searched is one.", "The remaining notes are on the crystal's structure and ground state.", "The crystal lies 56 meV per atom above another structure of this formula, a measured one (COD 1528080) in space group P6_3/m."]}}